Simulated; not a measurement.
{"formula": "LaAsS3", "space_group": "Pna2_1", "property": "surface energy and band edges", "of": {"face": "(1 0 1)", "terminations": ["As, with S at 0.24 Å beneath it as cut", "As, with LaS at 0.78 Å beneath it as cut"]}, "method": {"name": "r²SCAN on a slab", "program": "dft"}, "notes": ["The cut breaks 9.9 La–S (2.94 to 3.37 Å) and 1.2 As–S (2.27 Å) bonds per nm², for the two new faces together.", "The slab's two sides differ, so its energy and stress are their means, and any pair of numbers is in the order of the terminations.", "The slab is bare and stoichiometric. A learned potential (PET-OMat) chose its cut.", "The remaining notes are on the crystal's structure and ground state.", "The gap in r²SCAN is typically 20 to 30% too narrow, by our tests."], "caution": "Some of these results are doubtful; see the notes after them.", "structure": {"cell": {"a": 7.515, "b": 6.637, "c": 9.602}, "sites": [["La", "4a", 0.1109, 0.0406, 0], ["As", "4a", 0.0415, 0.5381, 0.2138], ["S", "4a", 0.0327, 0.3591, 0.4955], ["S", "4a", 0.1695, 0.8214, 0.3019], ["S", "4a", 0.2017, 0.8502, 0.6826]], "relaxed_in": "r²SCAN", "starting_structure": "a calculated one from the Alexandria database", "slab": {"atoms": 60, "thickness_A": 17.8, "surface_cell": {"a": 6.64, "b": 12.19, "gamma": 90.0}}}, "values": {"mean_surface_energy_J_per_m2": null, "ionisation_energy_eV": null, "electron_affinity_eV": null}, "ground_state": {"method": "r²SCAN", "program": "dft", "energy_above_hull_meV_per_atom": 39, "magnetic_order": "none"}, "notes_on_the_results": {"notes": ["As cut, the slab has an electric field inside, from a polar cut or from charge that passes between its sides, and it wasn't relaxed. Another termination of this face needn't have one. Such a field tilts a slab's levels, and makes its energy depend on its thickness. So its figures are unreliable, and none is given as a value.", "The remaining notes are on the crystal's structure and ground state.", "Another structure of this formula, one built by analogy with a form of LaAsO₃, in space group P2_1/m, lies 33 meV per atom below the crystal."], "on_the_method": {"known_error": "None applies, since it gives no value."}}, "run_times": {"this_property": ["The learned potential PET-OMat, first guess at the structure, which DFT may not use (20 atoms): 13 s on 4 vCPUs (AMD EPYC).", "The learned potential PET-OMat, screening and relaxations of candidate slabs, 4 runs (at most 128 atoms): from 72 s (1 face) to 9.0 min (14 faces) on 16 vCPUs (AMD EPYC), summing to 14 min.", "r²SCAN single point, 22 runs: from 13 s (40 atoms, 6 k-points, cell with vacuum) to 9.0 min (120 atoms, 25 k-points, cell with vacuum) on 16 vCPUs (AMD EPYC), summing to 29 min.", "r²SCAN single point, 8 runs: from 21 s (20 atoms, 36 k-points) to 36 s (40 atoms, 4 k-points, cell with vacuum) on 4 vCPUs (AMD EPYC), summing to 4.0 min.", "r²SCAN single point (120 atoms, 40 k-points, cell with vacuum): 4.1 min on 32 vCPUs (AMD EPYC).", "r²SCAN relaxation in a fixed cell, 10 runs (cell with vacuum): from 29 s (40 atoms, 6 k-points, 7 steps) to 5.1 min (120 atoms, 4 k-points, 9 steps) on 16 vCPUs (AMD EPYC), summing to 15 min.", "r²SCAN single point with band energies, 5 runs (cell with vacuum): from 84 s (60 atoms, 12 k-points, bands at 14 k-points) to 7.7 min (120 atoms, 9 k-points, bands at 14 k-points) on 16 vCPUs (AMD EPYC), summing to 14 min.", "r²SCAN single point with band energies, 2 runs (20 atoms, bands at 1 k-point): 14 s (16 k-points) and 24 s (36 k-points) on 4 vCPUs (AMD EPYC).", "HSE06 single point with band energies (20 atoms, 36 k-points, bands at 1 k-point): 25 s on 32 vCPUs (AMD EPYC).", "HSE06 single point, 5 runs (cell with vacuum): from 53 s (40 atoms, 4 k-points) to 7.9 min (80 atoms, 4 k-points) on 16 vCPUs (AMD EPYC), summing to 13 min.", "Together these used 25 vCPU-hours.", "These runs were for 7 cuts of its faces together."]}}